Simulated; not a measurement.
{"formula": "Zr2ON2", "space_group": "P1", "property": "refractive index and optical absorption", "method": {"name": "r²SCAN by independent particles, moved to HSE06's gap, without excitons, local fields, phonons or spin–orbit coupling", "program": "dft", "known_error": "In our tests on 54 crystals with direct gaps over 1.2 eV, it missed the refractive index measured below the gap by 3% on average, while Abbe numbers were about a quarter too high, and absorption near the edge was often only half the measured."}, "notes": ["The onsets share the error of HSE06's gap. In our tests on 150 semiconductors to which it gave 1 to 4 eV, HSE06 missed the measured gap by 0.3 eV on average, and was up to about 1 eV too narrow in ionic ones.", "The remaining notes are on the crystal's structure and ground state.", "The gap in r²SCAN is typically 20 to 30% too narrow, by our tests."], "structure": {"cell": {"a": 8.762, "b": 8.789, "c": 8.796, "alpha": 109.47, "beta": 109.44, "gamma": 109.34}, "sites": [["Zr", "1a", 0, 0, 0], ["Zr", "1a", 0.0059, 0.4929, 0.5013], ["Zr", "1a", 0.0394, 0.7059, 0.2438], ["Zr", "1a", 0.226, 0.1845, 0.4616], ["Zr", "1a", 0.2567, 0.4712, 0.226], ["Zr", "1a", 0.2675, 0.9636, 0.7152], ["Zr", "1a", 0.2919, 0.7451, 0.9635], ["Zr", "1a", 0.4738, 0.2148, 0.1833], ["Zr", "1a", 0.4916, 0.9223, 0.4221], ["Zr", "1a", 0.5118, 0.4348, 0.9262], ["Zr", "1a", 0.5388, 0.7145, 0.7504], ["Zr", "1a", 0.7195, 0.6776, 0.4704], ["Zr", "1a", 0.7456, 0.9669, 0.2069], ["Zr", "1a", 0.7576, 0.4728, 0.7146], ["Zr", "1a", 0.7865, 0.2532, 0.9699], ["Zr", "1a", 0.9733, 0.2204, 0.6761], ["O", "1a", 0.0275, 0.2224, 0.9377], ["O", "1a", 0.2071, 0.9529, 0.9372], ["O", "1a", 0.2166, 0.2008, 0.7309], ["O", "1a", 0.4916, 0.4758, 0.1795], ["O", "1a", 0.7151, 0.1877, 0.6819], ["O", "1a", 0.7682, 0.9306, 0.4546], ["O", "1a", 0.9803, 0.9157, 0.1985], ["O", "1a", 0.9815, 0.7444, 0.4767], ["N", "1a", 0.0148, 0.4519, 0.247], ["N", "1a", 0.0268, 0.4912, 0.7603], ["N", "1a", 0.2406, 0.6891, 0.1691], ["N", "1a", 0.2624, 0.231, 0.2523], ["N", "1a", 0.2863, 0.7284, 0.7025], ["N", "1a", 0.3004, 0.9784, 0.4897], ["N", "1a", 0.4807, 0.4287, 0.6704], ["N", "1a", 0.4834, 0.7004, 0.4827], ["N", "1a", 0.5176, 0.6925, 0.9924], ["N", "1a", 0.5243, 0.1911, 0.9515], ["N", "1a", 0.5266, 0.0095, 0.2259], ["N", "1a", 0.7216, 0.4241, 0.4407], ["N", "1a", 0.7492, 0.0004, 0.9799], ["N", "1a", 0.7887, 0.5113, 0.986], ["N", "1a", 0.8067, 0.7387, 0.7491], ["N", "1a", 0.9956, 0.2323, 0.4437]], "relaxed_in": "r²SCAN", "starting_structure": "a calculated one from the Materials Project"}, "values": {"refractive_index_at_long_wavelengths": 2.56, "electronic_permittivity": 6.54, "refractive_index_at_589_nm": 2.68, "refractive_index_at_589_nm_by_polarisation": {"at 4° from c": 2.67, "at 28° from a": 2.68, "at 56° from b": 2.69}, "birefringence_at_long_wavelengths": 0.02, "birefringence_at_589_nm": 0.024, "abbe_number": 16, "onset_of_direct_absorption_at_1_per_μm_eV": 3.39, "onset_above_band_gap_eV": 0.45, "onset_of_direct_absorption_at_10_per_μm_eV": 3.95, "direct_absorption_at_589_nm_per_μm": 0, "efficiency_of_an_ideal_solar_cell_0.5_μm_thick_by_direct_absorption_percent": 1.9}, "ground_state": {"method": "r²SCAN", "program": "dft", "energy_above_hull_meV_per_atom": 0, "magnetic_order": "none"}, "notes_on_the_results": {"notes": ["Every transition is moved up by 0.71 eV, which makes the least direct gap 3.00 eV, as in HSE06. The band gap in HSE06 is 2.95 eV, and without phonons nothing is absorbed between the two.", "The transition across r²SCAN's least direct gap, at Γ, is weak: its Kane energy 2|p|²/m is 0.02 eV, as a mean over polarisations. The first transition at that point whose mean Kane energy is 1 eV or more lies 1.39 eV higher.", "Direct absorption that is under 1 per μm, but can still matter in a thick piece, begins at the least direct gap of 3.00 eV.", "Some polarisation reaches 1 per μm at 3.37 eV, and at 3.50 eV all of them do, a spread of 0.13 eV. The first polarisation lies at 56° from c and the last at 25° from b, 88° apart.", "Up to 10 eV, the mean ε₂, smoothed by 0.1 eV, has a peak of 8.1 at 5.0 eV.", "Sunlight (AM1.5G) offers 2.2 mA/cm² above the band gap of 2.95 eV, of which a film 500 nm thick on a mirror, with no reflection at its front, absorbs 0.8 by direct transitions. With only the radiative loss of a perfect absorber with that gap, a film's efficiency would be 1.9%."]}, "run_times": {"this_property": ["HSE06 single point with band energies (40 atoms, 3×3×3 k-mesh, bands at 7 k-points): 67 s on 32 vCPUs (AMD EPYC).", "r²SCAN single point with independent-particle optics (40 atoms, 48 k-points, 354 bands, k·p interpolation between the k-points): 2.1 min on 16 vCPUs (AMD EPYC).", "r²SCAN single point with independent-particle optics (40 atoms, 48 k-points, 1 k-point for the optics, 136 empty bands): 84 s on 16 vCPUs (AMD EPYC).", "Together these used 92 vCPU-minutes."]}}